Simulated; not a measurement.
{"formula": "LaAuO2", "space_group": "P6_3/mmc", "property": "phonon spectrum", "method": {"name": "harmonic phonons by finite displacements in r²SCAN", "program": "The DFT code for the forces and phonopy 4.13 for the interpolation, with our own scripts for the force constants and sums", "known_error": "In our tests of r²SCAN on insulators without moments, the highest optical frequency at Γ, without any longitudinal shift, was typically 1.3% from the measured one (91 crystals) and the entropy at 298 K 1.2% (62), with nine in ten within about 6 and 4%, but one soft polar mode was 30% too low."}, "notes": ["The force constants are from frozen waves at 8 distinct wavevectors, on a superlattice that is at least 15 Å across.", "The LO–TO splitting is from Born charges and ε∞ found by perturbation theory with r²SCAN.", "The sums over the modes are given whether or not the crystal survives to each temperature, and leave out anharmonicity and thermal expansion.", "An instability between the calculated wavevectors could be missed, as could a weak one to a uniform strain.", "The Debye temperature is that of a Debye spectrum with the same mean frequency, and can lie far from the usual one, which rests on the sound waves.", "The dispersion's lines are in the reciprocal axes of the conventional cell, and run from Γ up to the wave that doubles the primitive cell. A point with * is interpolated, which is least sure for the lowest branches, and can make a real mode imaginary. At ζ = 0 the longitudinal modes have their shift for that direction.", "The values leave out spin–orbit coupling.", "The remaining notes are on the crystal's structure and ground state.", "In our tests on compounds of Rh, Ir, Pd, Pt or Au with oxygen or a halogen, the gap in r²SCAN was typically 30 to 50% narrower than HSE06's, which may itself be too wide.", "With spin–orbit coupling a gap in r²SCAN is usually too narrow, so it needn't be nearer the real one than the gap without."], "caution": "Some of these results are doubtful; see the notes after them.", "structure": {"cell": {"a": 3.882, "c": 11.889}, "sites": [["La", "2a", 0, 0, 0], ["Au", "2c", "1/3", "2/3", 0.25], ["O", "4f", "1/3", "2/3", 0.0817]], "relaxed_in": "r²SCAN", "starting_structure": "a calculated one from the Materials Project"}, "values": {"has_imaginary_modes": null, "highest_frequency_cm-1": 655, "optical_frequencies_at_gamma_cm-1": [17, 17, 62, 62, 83, 83, 114, 138, 141, 244, 244, 291, 291, 308, 308, 344, 344, 522, 627, 637, 655], "frequencies_at_zone_boundary_cm-1": {"A": [10, 10, 10, 10, 69, 69, 75, 75, 75, 75, 164, 164, 261, 261, 261, 261, 332, 332, 332, 332, 631, 631, 651, 651], "M": [20, 30, 55, 56, 58, 65, 95, 97, 105, 109, 201, 214, 251, 272, 277, 301, 312, 322, 406, 440, 553, 563, 593, 598], "L": [28, 28, 56, 56, 62, 62, 96, 96, 107, 107, 207, 207, 274, 274, 276, 276, 318, 318, 424, 424, 558, 558, 596, 596]}, "dispersion_cm-1": {"(ζ, 0, 0)": {"ζ = 0": [0, 0, 0, 17, 17, 62, 62, 83, 99, 114, 138, 141, 244, 244, 291, 308, 308, 344, 344, 412, 522, 627, 637, 655], "ζ = 1/8*": [8, 28, 45, 46, 61, 62, 67, 86, 115, 117, 129, 134, 247, 283, 294, 300, 304, 337, 341, 418, 526, 613, 631, 642], "ζ = 1/4": [15, 45, 55, 58, 60, 76, 89, 95, 99, 121, 150, 161, 253, 278, 297, 300, 321, 335, 348, 431, 535, 598, 613, 618], "ζ = 3/8*": [19, 42, 52, 58, 59, 72, 91, 97, 105, 107, 188, 200, 258, 261, 288, 305, 305, 329, 390, 439, 544, 582, 593, 604], "ζ = 1/2": [20, 30, 55, 56, 58, 65, 95, 97, 105, 109, 201, 214, 251, 272, 277, 301, 312, 322, 406, 440, 553, 563, 593, 598]}, "(ζ, ζ, 0)": {"ζ = 0": [0, 0, 0, 17, 17, 62, 62, 83, 99, 114, 138, 141, 244, 244, 291, 308, 308, 344, 344, 412, 522, 627, 637, 655], "ζ = 1/6*": [17, 50, 53, 58, 60, 86, 89, 94, 110, 117, 159, 169, 255, 274, 296, 301, 317, 335, 362, 432, 537, 595, 603, 613], "ζ = 1/4": [24, 30, 54, 56, 60, 66, 90, 98, 137, 143, 185, 194, 240, 274, 288, 290, 316, 329, 408, 442, 546, 568, 591, 598], "ζ = 1/3*": [13, 28, 55, 55, 60, 62, 91, 91, 172, 172, 179, 179, 230, 281, 281, 283, 321, 321, 427, 449, 551, 551, 591, 591], "ζ = 1/2": [20, 30, 55, 56, 58, 65, 95, 97, 105, 109, 201, 214, 251, 272, 277, 301, 312, 322, 406, 440, 553, 563, 593, 598]}, "(0, 0, ζ)": {"ζ = 0": [0, 0, 0, 17, 17, 62, 62, 83, 83, 114, 141, 175, 244, 244, 291, 291, 308, 308, 344, 344, 627, 637, 646, 655], "ζ = 1/8*": [2, 2, 16, 16, 18, 63, 63, 83, 83, 109, 144, 174, 245, 245, 287, 287, 312, 312, 343, 343, 627, 636, 646, 655], "ζ = 1/4*": [5, 5, 15, 15, 35, 66, 66, 81, 81, 98, 151, 172, 248, 248, 278, 278, 319, 319, 341, 341, 628, 635, 648, 654], "ζ = 3/8*": [7, 7, 12, 12, 53, 70, 70, 78, 78, 84, 158, 169, 254, 254, 269, 269, 326, 326, 337, 337, 629, 633, 650, 653], "ζ = 1/2": [10, 10, 10, 10, 69, 69, 75, 75, 75, 75, 164, 164, 261, 261, 261, 261, 332, 332, 332, 332, 631, 631, 651, 651]}}, "density_of_states": {"bin_width_cm-1": 40, "percent_of_modes": [7, 18, 13, 5, 5, 1, 9, 11, 6, 2, 5, 1, 0, 4, 8, 5, 0]}, "mean_frequency_cm-1": 249, "mean_frequency_by_element_cm-1": {"La": 124, "Au": 85, "O": 394}, "debye_temperature_of_the_mean_frequency_K": 478, "widest_gap_cm-1": 73, "branch_groups": [{"branches": 12, "range_cm-1": [0, 214], "kinetic_energy_percent": {"Au": 48, "La": 47}}, {"branches": 8, "range_cm-1": [230, 449], "kinetic_energy_percent": {"O": 95}}, {"branches": 4, "range_cm-1": [522, 655], "kinetic_energy_percent": {"O": 95}}], "zero_point_energy_meV_per_atom": 46.4, "vibrational_free_energy_meV_per_atom": {"50 K": 45, "100 K": 40, "200 K": 21, "298 K": -8, "600 K": -134, "1000 K": -360}, "vibrational_entropy_J_per_K_mol_atoms": {"50 K": 6.0, "100 K": 13.0, "200 K": 23.8, "298 K": 31.8, "600 K": 47.7, "1000 K": 60.1}, "isochoric_heat_capacity_J_per_K_mol_atoms": {"50 K": 7.7, "100 K": 12.6, "200 K": 18.5, "298 K": 21.3, "600 K": 23.9, "1000 K": 24.5}, "isochoric_specific_heat_at_298_K_J_per_g_K": 0.231, "mean_on_site_force_constant_N_per_m": {"La": 169, "Au": 188, "O": 167}, "rms_displacement_along_one_axis_at_298_K_Å": null, "rms_displacement_along_one_axis_at_0_K_Å": null, "rms_displacement_by_axis_at_298_K_Å": null}, "ground_state": {"method": "r²SCAN", "program": "dft", "energy_above_hull_meV_per_atom": 62, "magnetic_order": "none"}, "notes_on_the_results": {"notes": ["The optical frequencies at Γ are without the shift of the longitudinal modes, which takes none above the highest.", "The zone's boundary is listed only where a wave doubles the cell. The softest mode there has 51% of its kinetic energy on La, 37% on Au and 12% on O, and moves the atoms mostly perpendicular to c.", "A mode at Γ or on the zone's boundary is too soft, beside the calculation's noise, to be sure of its frequency or that it's real, so the displacements are unsettled and may be far off, and the sums at 50 to 200 K are less sure than the rest."]}, "run_times": {"this_property": ["r²SCAN single point, 7 runs (8 atoms, 192 k-points): 12 to 42 s each on 4 vCPUs (Intel Xeon), summing to 4.2 min.", "r²SCAN single point, 26 runs: from 16 s (16 atoms, 96 k-points) to 67 s (32 atoms, 48 k-points) on 16 vCPUs (Intel Xeon), summing to 17 min.", "r²SCAN DFPT permittivity and Born charges with their ground state (8 atoms, 147 k-points, further k-points of its own for the field's response): 14 s on 16 vCPUs (AMD EPYC).", "phonopy, phonon spectrum and thermal properties from given force constants (8 atoms): 4 s on 4 vCPUs (AMD EPYC).", "phonopy, phonon density of states from given force constants (8 atoms): 4 s on 4 vCPUs (AMD EPYC).", "phonopy, phonon dispersion from given force constants (8 atoms): 3 s on 4 vCPUs (AMD EPYC).", "Together these used 4.8 vCPU-hours."]}}